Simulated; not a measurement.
{"formula": "Ba2ZrSe2S2", "space_group": "I4/mmm", "property": "electronic permittivity and Born charges", "method": {"name": "HSE06 perturbation theory, with the ions held, on the structure from r²SCAN+rVV10", "program": "dft", "known_error": "In our tests of HSE06 on 19 crystals without moments, the electronic permittivity was typically 2% from the measured one, and at worst 35% too low."}, "notes": ["Those differ slightly, which adds to the error of any difference between the runs, and can by itself fail a check.", "The indices and the reflectance, at normal incidence, hold well below the gap and above the vibrations, and the polarisability is by Clausius and Mossotti's relation. A single permittivity is a mean over directions, and the single index and the reflectance follow from the mean electronic permittivity. The principal indices are listed lowest first, and the birefringence is their spread.", "Tensors have x along a and y in the plane of a and b, and a Born tensor is that of the atom at its site's listed position, with a row for each direction of the field.", "The structure's stability wasn't tested in HSE06."], "caution": "Some of these results are doubtful; see the notes after them.", "structure": {"cell": {"a": 4.973, "c": 16.377}, "sites": [["Ba", "4e", 0, 0, 0.3614], ["Zr", "2a", 0, 0, 0], ["Se", "4e", 0, 0, 0.1654], ["S", "4c", 0, 0.5, 0]], "relaxed_in": "r²SCAN+rVV10", "starting_structure": "a calculated one, made by putting other elements into a structure from the Materials Project or the Crystallography Open Database and relaxing it with the learned potential PET-OMat"}, "values": {"electronic_permittivity": 6.59, "refractive_index": 2.57, "principal_refractive_indices": [2.524, 2.587, 2.587], "birefringence": 0.063, "reflectance_below_the_gap": 0.193, "electronic_polarisability_Å3_per_formula_unit": 31.5, "electronic_permittivity_tensor": [[6.69, 0, 0], [0, 6.69, 0], [0, 0, 6.37]], "born_charges_e": [{"site": "Ba", "mean": 2.71, "tensor": [[2.63, 0, 0], [0, 2.63, 0], [0, 0, 2.87]]}, {"site": "Zr", "mean": 6.98, "tensor": [[7.76, 0, 0], [0, 7.76, 0], [0, 0, 5.41]]}, {"site": "Se", "mean": -2.86, "tensor": [[-2.3, 0, 0], [0, -2.3, 0], [0, 0, -3.97]]}, {"site": "S", "mean": -3.34, "tensor": [[-2.17, 0, 0], [0, -6.26, 0], [0, 0, -1.61]]}]}, "ground_state": {"method": "r²SCAN+rVV10", "program": "dft", "energy_above_hull_meV_per_atom": 0, "magnetic_order": "none"}, "notes_on_the_results": {"notes": ["The field's k-mesh was a little too coarse. So HSE06's response is corrected by two thirds of the change that r²SCAN shows from that mesh to a converged one, since HSE06's electronic permittivity changed by about that share in our tests. Uncorrected, the mean electronic permittivity is 6.41.", "Where the gap without exact exchange is narrow or closed, as it is here, HSE06's electronic permittivity can be far off.", "The remaining notes are on the crystal's structure and ground state.", "At its size, the gap in r²SCAN+rVV10 is typically 20 to 40% too narrow, by our tests, and can be under half the real one."]}, "run_times": {"this_property": ["HSE06 single point (7 atoms, 36 k-points): 18 s on 16 vCPUs (Intel Xeon).", "HSE06 DFPT permittivity and Born charges with their ground state (7 atoms, 36 k-points): 11 min on 16 vCPUs (Intel Xeon).", "r²SCAN DFPT permittivity and Born charges with their ground state (7 atoms, 36 k-points): 1.8 min on 4 vCPUs (Intel Xeon).", "r²SCAN DFPT permittivity and Born charges with their ground state (7 atoms, 243 k-points, further k-points of its own for the field's response): 50 s on 16 vCPUs (AMD EPYC).", "Together these used 3.5 vCPU-hours."]}}